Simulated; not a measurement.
{"formula": "Ca3Ge4", "space_group": "P6_3/m", "property": "point defect", "of": {"defect": "B on Ge's site", "site": ["Ge", "2d", "2/3", "1/3", 0.25]}, "method": {"name": "HSE06 supercell at one k-point, with the atoms held where r²SCAN left them after a search in PBEsol, and corrected for its size", "program": "VASP 6.6.1, with our DFT code for the band gap and the permittivities, and pydefect 0.10.1 for the correction"}, "notes": ["Only the nearest neighbours are listed, so longer bonds may be left out.", "A shallow level's depth isn't the hybrid's own, since the model takes its mass and permittivity from the study in r²SCAN."], "caution": "Some of these results are doubtful; see the notes after them.", "structure": {"cell": {"a": 8.711, "c": 15.166}, "sites": [["Ca", "2a", 0, 0, 0.25], ["Ca", "2b", 0, 0, 0], ["Ca", "2c", "1/3", "2/3", 0.25], ["Ca", "12i", 0.0914, 0.4252, 0.5997], ["Ge", "2d", "2/3", "1/3", 0.25], ["Ge", "4f", "1/3", "2/3", 0.0526], ["Ge", "6h", 0.3697, 0.0563, 0.25], ["Ge", "12i", 0.0897, 0.3462, 0.1049]], "relaxed_in": "r²SCAN", "starting_structure": "a calculated one from the Materials Project"}, "values": {"host_band_gap_eV": 0.7, "stable_charges": [0, -1], "transition_levels": [{"charges": "0/-1", "above_valence_band_eV": 0.02, "below_conduction_band_eV": 0.68, "kind": "shallow acceptor"}]}, "ground_state": {"method": "r²SCAN", "program": "our DFT code", "energy_above_hull_meV_per_atom": 13, "magnetic_order": "none"}, "notes_on_the_results": {"notes": ["Charges from +1 to −1 were calculated, in a supercell of 126 atoms whose images lie 15.1 Å apart. There, at one mean-value k-point, away from Γ, VASP relaxed ten defect structures with PBEsol, and then, with r²SCAN, the best at each charge that the defect held. A relaxation stops, often at its first step in the second functional, once it is predicted to gain under 4 meV more in the first or 8 meV in the second, and that gain is counted. One that runs out of steps may have up to 50 meV left. The size correction (after Kumagai and Oba) uses a static permittivity of 26 to 30 by axis, from our DFT code's perturbation theory with r²SCAN. That functional gives this crystal a direct gap of only 0.53 eV, so the permittivity is a rough one, from a coarse k-mesh that avoids the points of high symmetry. Of three sites it is on the one that is lowest at a charge of −1, by 0.33 and 0.97 eV in PBEsol. Its other charges were started only there, and on another site its levels may differ. Of the four sites that Ge has, only three were calculated.", "VASP then ran HSE06 on two of the defect's structures and on the perfect cell, with the atoms held. Those are the states that were stable in r²SCAN or might become so, and the hybrid hasn't tested any other charge. The valence-band top is the perfect cell's highest level, moved by r²SCAN's step from its k-point to the true top, and the gap of 0.7 eV is HSE06's by our DFT code.", "As the Fermi level rises through the gap, the defect's charge goes from 0 to −1. (0/−1) is shallow: no deeper state of its hole was found, and a hydrogen-like model with a calculated band mass of 0.86 free-electron masses binds it by roughly 0.016 eV. No positive state was found to be stable in the gap.", "Counting from the valence-band top, the study from r²SCAN's energies, in the same gap, has (0/−1) shallow, about 0.016 eV from the valence-band top by a hydrogen-like model.", "At a charge of −1, it has 3 Ge at 2.16 Å, where Ge had 3 Ge at 2.50 Å.", "In HSE06 some of the charge is in a band at a charge of 0, so that state is left out.", "These further numbers aren't settled. A state at a charge of 0 isn't counted, since some of the charge is in a band. If it is counted, then by HSE06's own states, at 0 and −1, (0/−1) lies 0.10 eV above the valence-band top. The energy of so spread a hole depends on the cell. At its one k-point, the perfect crystal's highest filled level lies 0.06 eV below the valence-band top, and the hole gains up to 0.04 eV by exchange with itself.", "The remaining notes are on the crystal's structure and ground state.", "Learned potentials relaxed some other structures of this formula and put them higher, and DFT didn't calculate them, so one may still be lower.", "In r²SCAN, a gap as narrow as this crystal's is often half the real one, or less."], "on_the_method": {"known_error": "Only two deep acceptors' levels were checked, which were 0.06 and 0.13 eV deeper than measured."}}, "run_times": {"this_property": ["Our DFT code, r²SCAN single point (42 atoms, 18 k-points): 36 s on 4 vCPUs (Intel Xeon).", "Our DFT code, HSE06 single point with band energies (42 atoms, 2×2×2 k-mesh, bands at 3 k-points): 6.2 min on 32 vCPUs (Intel Xeon).", "Our DFT code, r²SCAN single point with band energies (42 atoms, 32 k-points, bands at 4 k-points): 17 s on 16 vCPUs (AMD EPYC).", "Our DFT code, r²SCAN DFPT permittivity and Born charges with their ground state (42 atoms, 18 k-points): 22 min on 16 vCPUs (AMD EPYC).", "Our DFT code, r²SCAN DFPT Γ-point phonons with their ground state (42 atoms, 18 k-points): 5.1 h on 16 vCPUs (AMD EPYC).", "pydefect, finite-size charge corrections, 10 runs: 2 to 3 s each on 4 vCPUs, summing to 26 s.", "Its runs, timed or not, include those on the perfect crystal, and the semilocal search for the defect's structures."]}}